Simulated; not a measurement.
{"formula": "WNi6Sb", "space_group": "Pmm2", "property": "orbital make-up of the electronic states", "method": {"name": "r²SCAN, with Löwdin's projections of the states", "program": "our DFT code", "known_error": "In our tests on 61 crystals, our DFT code and VASP agreed within 0.05 eV on a centre and 1 point on a share nine times in ten, but another choice of orbitals often changes a share by 10 to 60% of itself, and typically moves a centre by 0.1 eV, or by 0.3 for an early metal's d and 0.7 for a metal's p."}, "notes": ["Our DFT code projects the states on free atoms' orbitals, made orthogonal by Löwdin's method, and our own script averages over energy, so counts and shares are approximate.", "A shell's centre is the mean energy of the middle 80% of its filled states, over all its element's atoms, and its marks are the means around their 10% and 90% points. Its count includes its share of the bonds, so a formally empty shell has one too.", "Energies are from the Fermi level, and states are counted down to −12 eV, or −17 for W 5d, Sb 5s and Sb 5p. A shell may have gaps between its marks, so its centre is a mean and needn't be a level. Weight in a distant band can pull a mark far out, and the centre too.", "Densities of states are of both spins, and are converged to about 5%, except beside narrow peaks and in dips. Those at the Fermi level are averaged over about 0.1 eV, so beside a steep edge they take in its tail.", "The rest of the states lies in shells that aren't named, such as most elements' outer s, or in no orbital, as between the atoms. Most metals' empty p shells aren't projected on, so their neighbours' counts and shares take in part of that weight.", "These states are calculated without spin–orbit coupling, which would split Sb 5p and W 5d."], "structure": {"cell": {"a": 4.228, "b": 5.112, "c": 4.449}, "sites": [["W", "1a", 0, 0, 0], ["Ni", "1b", 0, 0.5, 0.0105], ["Ni", "1c", 0.5, 0, 0.6732], ["Ni", "2g", 0, 0.2462, 0.4924], ["Ni", "2h", 0.5, 0.242, 0.1694], ["Sb", "1d", 0.5, 0.5, 0.6718]], "relaxed_in": "r²SCAN", "starting_structure": "a calculated one from the Open Quantum Materials Database"}, "values": {"filled_shells": {"W 5d": {"electrons_per_atom": 5.0, "centre_eV": -3.38, "lower_mark_eV": -5.4, "upper_mark_eV": -0.8}, "Ni 3d": {"electrons_per_atom": 8.9, "centre_eV": -2.18, "lower_mark_eV": -4.1, "upper_mark_eV": -0.8}, "Sb 5s": {"electrons_per_atom": 1.5, "centre_eV": -11.37, "lower_mark_eV": -12.4, "upper_mark_eV": -5.6}, "Sb 5p": {"electrons_per_atom": 3.6, "centre_eV": -5.52, "lower_mark_eV": -7.6, "upper_mark_eV": -2.1}}, "states_at_the_fermi_level_per_eV_per_atom": 0.66, "mean_states_per_eV_per_atom_in_ranges_from_the_fermi_level": {"−1.5 to 0 eV": 1.56, "−0.3 to 0 eV": 0.75, "0 to 0.3 eV": 0.61, "0 to 1.5 eV": 0.59}, "shares_at_the_fermi_level_percent": {"Ni 3d": 63, "W 5d": 20, "Sb 5p": 4, "Sb 5s": 1, "the rest": 12}, "states_at_the_fermi_level_per_eV_per_atom_of_its_element": {"W 5d": 1.05, "Ni 3d": 0.56, "Sb 5s": 0.047, "Sb 5p": 0.21}}, "ground_state": {"method": "r²SCAN", "program": "our DFT code", "energy_above_hull_meV_per_atom": 63, "magnetic_order": "none"}, "notes_on_the_results": {"notes": ["Within 1.5 eV of the Fermi level the density of states, per eV and atom and averaged over about 0.1 eV, is highest (2.74) at −1.20 eV. It stays above half of that from −2.68 to −0.58 eV, which reaches beyond those 1.5 eV. Within 1.5 eV of the Fermi level it is lowest (0.46) at +0.50 eV."]}, "run_times": {"this_property": ["Our DFT code, r²SCAN single point with density of states (8 atoms, 504 k-points, 3,120-point k-mesh for the density of states): 43 s on 16 vCPUs (AMD EPYC)."]}}